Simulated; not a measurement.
{"reaction": "Zr(NMe2)3(dmae) → Zr(NMe2)3 + dmae", "what": "Loss of dmae from tris(dimethylamido)(2-dimethylaminoethoxo)zirconium as a radical, in the gas", "ligands": {"NMe2": "dimethylamido", "dmae": "2-dimethylaminoethoxo"}, "about": "Each species is calculated as one uncharged molecule in vacuum, in its lowest form found, whatever its form in a real solid, liquid or vapour. Molecules are chosen to fill series, and some have never been made.", "series": ["Loss of dmae from M(NMe2)3(dmae) as a radical, in the gas", "Loss of X from Zr(NMe2)3X as a radical, in the gas"], "method": {"program": "The DFT code, in Gaussian basis sets, with all electrons and scalar relativity (X2C).", "structures": "Shapes, conformers and spins were searched with the learned potential OrbMol-v2. The lowest few of each spin were then relaxed in PBE0-D3(BJ), which also gave the harmonic vibrations. That used x2c-TZVPPall on C and H, and the energies' basis on other atoms.", "energies": "Single points on those structures, each with a search for lower electronic states, in x2c-TZVPPall (quadruple zeta from K on) with added diffuse functions, and with no counterpoise correction. Open shells are unrestricted, and so is a singlet where that lowers it. Each species has the spin that is lowest in ωB97M-V, which is the main method. ωB97M(2) is a double hybrid. Its second-order term can fail badly for a partly filled d shell, above all in the first row.", "CCSD(T)": "On restricted Hartree–Fock orbitals, in x2c-TZVPPall, plus MP2's change on going to x2c-QZVPPall with added diffuse functions. Hf to Hg instead have cc-pwCVTZ-PP and cc-pwCVQZ-PP, with core potentials. The valence is correlated, with any shells just under it, and the rest is frozen. It isn't extrapolated to a complete basis.", "thermal_terms": "An ideal gas at 1 bar, of rigid rotors with PBE0-D3(BJ)'s unscaled harmonic vibrations. The entropy of modes under about 100 cm⁻¹ is damped by Grimme's formula. Only one conformer counts, so entropies and free energies of floppy molecules are rough. All the methods share these terms, and the spin–orbit shift.", "charges_and_bond_orders": "Intrinsic charges and spin populations come from the DFT code's own form of intrinsic atomic orbitals, and bond orders are Wiberg–Mayer indices in similar orbitals.", "spin_orbit_coupling": "Its shift is that of self-consistent two-component PBE0, in a triple-zeta basis with spin–orbit core potentials on heavy atoms. A light degenerate radical has its first-order lowering instead, and a free F, Cl or Br atom has its hydride's shift plus that lowering (an atom's from the DFT code's built-in PBE atom)."}, "check_against_measurements": "This reaction counts as unchecked, as the check had too few cases like it. On 30 measured transition metals' bond enthalpies (nearly all to F, Cl or methyl, and none of them to Zr or Hf), ωB97M-V is off by a mean of 18 kJ/mol (4.8%), and passes the marks that were set beforehand.", "check_of_the_search": "Of 139 random reactions that were searched again, with 2.5 times the effort and other random starts, 0 of 263 species and 2 of 32 saddles came out over 4 kJ/mol lower. The largest fall in a barrier was 41 kJ/mol (13%). The reaction enthalpies moved by a mean of 0.1 kJ/mol (0.04%). That leaves out 1 whose repeat hadn't ended.", "products_less_reactants": {"enthalpy_at_298_K_kJ_per_mol": {"ωB97M-V": 521.1, "PBE0-D3(BJ)": 480.9, "r²SCAN-D4": 465.1, "ωB97M(2)": 522.3, "CCSD(T)": 530.1}, "agreement": "The 5 values agree on its sign. They span 65 kJ/mol, or 12% of ωB97M-V's.", "its_parts_kJ_per_mol": {"ωB97M-V electronic energy": 531.8, "spin–orbit shift": -0.1, "PBE0-D3(BJ) zero-point energy": -12.6, "heating to 298 K": 1.9}, "PBE0-D3(BJ)_entropy_at_298_K_J_per_mol_K": 217, "ωB97M-V_Gibbs_energy_at_1_bar_kJ_per_mol": {"298 K": 456, "500 K": 411, "700 K": 367}, "D3(BJ)_dispersion's_part_of_PBE0's_value_kJ_per_mol": 37.9}, "the_broken_bond_in_PBE0-D3(BJ)": {"ligand": "dmae", "binds": "by 2 of its 2 possible donor atoms", "distances_Å": {"Zr–O": 1.999, "Zr–N": 2.626}, "sum_of_those_bonds'_orders": 1.02, "ligand's_intrinsic_charge_e": -0.34, "ligand's_Bader_charge_e": -0.65, "electronic_energy_to_part_the_unrelaxed_fragments_kJ_per_mol": 577, "their_relaxation_afterwards_kJ_per_mol": {"the rest": -52, "the ligand": -34}}, "ceilings_on_the_rate": {"method": "A rough ceiling, as no path was searched: the equilibrium constant, times the rate at which the two products would rejoin if every collision of hard spheres 5 Å across did so, and at most kT/h. A barrier to rejoining, a change of spin or the need to line up makes the real rate lower, perhaps by powers of ten. It's the forward rate alone, in the high-pressure limit, so a small molecule at a reactor's pressure can be far slower, and a surface far faster. The rates aren't checked against measurements, and an error of 10 kJ/mol changes one 8-fold at 300 °C. The methods share their entropies, whose error can be tenfold too, and isn't in the spread.", "200 °C": {"log10_of_the_rate_per_s": {"ωB97M-V": -36.4, "PBE0-D3(BJ)": -31.9, "r²SCAN-D4": -30.2, "ωB97M(2)": -36.5, "CCSD(T)": -37.4}, "spread_across_methods_in_powers_of_ten": 7.2, "in_ωB97M-V": {"set_by": "the products' parting", "ΔH_kJ_per_mol": 520, "log10_of_the_prefactor_of_exp(−ΔH/RT)_per_s": 21.0}}, "300 °C": {"log10_of_the_rate_per_s": {"ωB97M-V": -26.4, "PBE0-D3(BJ)": -22.7, "r²SCAN-D4": -21.3, "ωB97M(2)": -26.5, "CCSD(T)": -27.2}, "spread_across_methods_in_powers_of_ten": 5.9, "in_ωB97M-V": {"set_by": "the products' parting", "ΔH_kJ_per_mol": 519, "log10_of_the_prefactor_of_exp(−ΔH/RT)_per_s": 20.9}}, "400 °C": {"log10_of_the_rate_per_s": {"ωB97M-V": -19.3, "PBE0-D3(BJ)": -16.2, "r²SCAN-D4": -15.0, "ωB97M(2)": -19.4, "CCSD(T)": -20.0}, "spread_across_methods_in_powers_of_ten": 5.0, "in_ωB97M-V": {"set_by": "the products' parting", "ΔH_kJ_per_mol": 517, "log10_of_the_prefactor_of_exp(−ΔH/RT)_per_s": 20.8}}}, "species": [{"species": "Zr(NMe2)3(dmae)", "name": "tris(dimethylamido)(2-dimethylaminoethoxo)zirconium", "formula": "C10H28N4OZr", "spin": "singlet", "starts_relaxed": {"by the learned potential": 32, "by DFT, until clearly higher": 3}, "in_PBE0-D3(BJ)": {"bonds_to_the_centre": [{"ligand": "NMe2", "count": 3, "distances_Å": {"Zr–N": 2.069}, "bond_order": 0.88, "relaxed_force_constant_N_per_m": 241, "ligand's_intrinsic_charge_e": -0.39}, {"ligand": "dmae", "count": 1, "binds": "by 2 of its 2 possible donor atoms", "distances_Å": {"Zr–O": 1.999, "Zr–N": 2.626}, "sum_of_those_bonds'_orders": 1.02, "ligand's_intrinsic_charge_e": -0.34}], "angles_degrees": {"N–Zr–N": [84, 91, 97, 105, 109, 163], "N–Zr–O": [69, 97, 116, 127]}, "centre's_charge_e": {"intrinsic": 1.45, "Bader": 2.47}, "dipole_moment_D": 3.61, "highest_filled_level_eV": -5.24, "orbital_gap_eV": 4.89, "zero_point_energy_kJ_per_mol": 1020.3, "entropy_at_298_K_J_per_mol_K": 664, "strongest_harmonic_infrared_bands_[cm⁻¹,km/mol]": [[985, 358], [2947, 406], [2956, 326], [2973, 262], [2986, 225]], "atoms_Å": "Zr 0.000 0.000 0.000; C -1.875 -0.211 2.377; N -1.835 0.000 0.956; C -3.143 0.192 0.397; H -2.307 0.644 2.922; H -2.474 -1.095 2.644; H -0.869 -0.380 2.776; H -3.805 -0.667 0.590; H -3.087 0.329 -0.686; H -3.652 1.077 0.816; C -0.451 -3.059 0.583; N 0.472 -1.976 0.377; C 1.836 -2.443 0.371; H -0.246 -3.596 1.522; H -1.477 -2.687 0.630; H -0.400 -3.806 -0.225; H 2.533 -1.610 0.255; H 2.023 -3.157 -0.447; H 2.092 -2.958 1.310; C -1.165 -0.958 -2.566; N -0.321 0.084 -2.033; C 0.345 0.810 -3.076; H -1.633 -1.536 -1.763; H -0.602 -1.669 -3.189; H -1.978 -0.548 -3.184; H 1.040 1.545 -2.663; H 0.931 0.145 -3.729; H -0.364 1.348 -3.725; O 1.711 0.799 0.658; C 2.076 2.114 0.887; C 1.196 3.038 0.059; N -0.198 2.613 0.167; C -1.028 3.242 -0.849; C -0.732 2.922 1.488; H 3.125 2.284 0.611; H 1.995 2.361 1.955; H 1.323 4.090 0.358; H 1.484 2.953 -0.991; H -1.067 4.333 -0.721; H -0.639 3.017 -1.840; H -2.042 2.847 -0.782; H -1.768 2.593 1.543; H -0.171 2.399 2.261; H -0.684 4.002 1.691"}}, {"species": "Zr(NMe2)3", "name": "tris(dimethylamido)zirconium", "formula": "C6H18N3Zr", "spin": "doublet", "⟨S²⟩_in_ωB97M-V": 0.752, "starts_relaxed": {"by the learned potential": 32, "by DFT, until clearly higher": 1}, "in_PBE0-D3(BJ)": {"bonds_to_the_centre": [{"ligand": "NMe2", "count": 3, "distances_Å": {"Zr–N": 2.038}, "bond_order": 1.01, "relaxed_force_constant_N_per_m": 280, "ligand's_intrinsic_charge_e": -0.32}], "angles_degrees": {"N–Zr–N": [120]}, "centre's_charge_e": {"intrinsic": 0.97, "Bader": 1.82}, "centre's_intrinsic_spin_population": 1.06, "dipole_moment_D": 0.15, "highest_filled_level_eV": -3.89, "orbital_gap_eV": 3.01, "zero_point_energy_kJ_per_mol": 639.4, "entropy_at_298_K_J_per_mol_K": 526, "strongest_harmonic_infrared_bands_[cm⁻¹,km/mol]": [[549, 135], [982, 383], [1288, 153], [2968, 727], [3006, 228]], "atoms_Å": "Zr 0.000 0.000 0.000; C 1.768 2.464 -0.883; N 0.737 1.900 -0.054; C 0.171 2.877 0.843; H 2.158 1.722 -1.584; H 1.389 3.305 -1.481; H 2.613 2.841 -0.289; H 0.935 3.313 1.503; H -0.584 2.424 1.495; H -0.311 3.705 0.303; C -2.217 -1.719 1.071; N -1.838 -0.353 0.808; C -2.877 0.574 1.168; H -1.401 -2.409 0.830; H -3.095 -2.025 0.484; H -2.457 -1.877 2.132; H -3.108 0.536 2.243; H -2.591 1.600 0.924; H -3.810 0.362 0.627; C 2.380 -1.300 -1.291; N 0.989 -1.499 -0.965; C 0.509 -2.780 -1.409; H 2.557 -1.315 -2.376; H 3.017 -2.074 -0.840; H 2.740 -0.338 -0.911; H -0.555 -2.899 -1.192; H 0.632 -2.901 -2.495; H 1.046 -3.610 -0.926"}}, {"species": "dmae", "name": "2-dimethylaminoethoxyl radical", "formula": "C4H10NO", "smiles": "CN(C)CC[O]", "spin": "doublet", "⟨S²⟩_in_ωB97M-V": 0.758}], "run_times": ["search over shapes, conformers and spins, with the learned potential OrbMol-v2, 3 runs (16 to 44 atoms): 62 to 513 s each on 4 vCPUs (AMD EPYC).", "PBE0-D3(BJ) relaxations and vibrations, in the DFT code, 2 runs (28 to 44 atoms): 262 to 1,348 s each on 16 vCPUs (AMD EPYC).", "single points in four functionals, with PBE0's charges and bond orders, in the DFT code, 2 runs (28 to 44 atoms): 202 to 440 s each on 16 vCPUs (AMD EPYC).", "PBE0-D3(BJ) relaxations and vibrations, in the DFT code (16 atoms): 90 s on 4 vCPUs (AMD EPYC).", "single points in four functionals, with PBE0's charges and bond orders, in the DFT code (16 atoms): 119 s on 4 vCPUs (AMD EPYC).", "PBE0 single points without and with spin–orbit coupling, in the DFT code (44 atoms): 57 s on 16 vCPUs (AMD EPYC).", "CCSD(T) in a triple-zeta basis, and MP2 in a quadruple-zeta one, in the DFT code, 2 runs (28 to 44 atoms): 113 to 224 s each on one H200.", "PBE0 single points without and with spin–orbit coupling, in the DFT code (28 atoms): 133 s on 8 vCPUs (AMD EPYC).", "PBE0 single points without and with spin–orbit coupling, in the DFT code (16 atoms): 62 s on 4 vCPUs (AMD EPYC).", "CCSD(T) in a triple-zeta basis, and MP2 in a quadruple-zeta one, in the DFT code (16 atoms): 837 s on 16 vCPUs (AMD EPYC).", "PBE0-D3(BJ) single points of the two unrelaxed fragments, in the DFT code (28 atoms): 37 s on 16 vCPUs (AMD EPYC)."]}